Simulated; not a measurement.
{"formula": "LaY2NpO8", "space_group": "P2/m", "property": "relaxed structure and formation energy", "method": {"name": "r²SCAN", "program": "dft", "known_error": "On compounds of Pa to Cm in our tests, with or without rVV10, it missed over 50 measured formation enthalpies by 0.07 to 0.08 eV per atom and 147 volumes by 2.2% on average."}, "notes": ["A learned potential took the relaxation's first steps, and DFT finished it. No distortion of lower symmetry was looked for, except any that an order of spins or orbitals brings, so the crystal may be unstable against one.", "The values with spin–orbit coupling rest on a further run, with no atom moved. All the others leave it out. With Pa to Cm we haven't tested the coupling's effect on the formation energy against measurement, and it can differ much between functionals and between programs.", "The hull is built from a list of measured and predicted phases of these elements, in the same method. Most of those were relaxed by a learned potential and then loosely by DFT, which in a few left the potential's cell as it was.", "In our tests the cohesive energies of 22 transition metals missed by 0.4 eV per atom on average, and a compound carries its elements' errors in proportion.", "In our tests the cohesive energies of Th to Cm missed by up to 1 eV per atom.", "A label such as O1 counts that element's sites, in the structure's order.", "Our list of phases has no other structure of this formula, so none was compared.", "Neptunium has no stable isotope, so this crystal is radioactive.", "Its two gaps alone don't show whether spin–orbit coupling has inverted the bands.", "Where empty 5f levels set the gap, that in r²SCAN can be far narrower than a hybrid functional's, and we haven't tested it against measurement."], "caution": "Some of these results are doubtful; see the notes after them.", "structure": {"cell": {"a": 3.926, "b": 7.501, "c": 5.4, "beta": 93.85}, "sites": [["La", "1a", 0, 0, 0], ["Y", "2l", 0.5, 0.245, 0.5], ["Np", "1b", 0, 0.5, 0], ["O", "2m", 0.4911, 0, 0.7372], ["O", "2n", 0.4562, 0.5, 0.2244], ["O", "4o", 0.0265, 0.2868, 0.7597]], "relaxed_in": "r²SCAN", "before_relaxation": {"source": "a calculated one from the Alexandria database", "space_group": "P2/m", "cell": {"a": 3.964, "b": 7.548, "c": 5.444, "beta": 94.29}, "sites": [["La", "1a", 0, 0, 0], ["Y", "2l", 0.5, 0.2442, 0.5], ["Np", "1b", 0, 0.5, 0], ["O", "2m", 0.493, 0, 0.7386], ["O", "2n", 0.4519, 0.5, 0.2235], ["O", "4o", 0.0303, 0.2857, 0.76]]}}, "values": {"formation_energy_eV_per_atom": -3.425, "energy_above_hull_meV_per_atom": 64, "cohesive_energy_eV_per_atom": 6.7, "band_gap_eV": 0.28, "gap_is_direct": false, "least_direct_gap_eV": 0.52, "density_g_per_cm3": 7.14, "volume_Å3_per_atom": 13.22, "magnetic_order": "none", "formation_energy_with_spin_orbit_eV_per_atom": -3.454, "band_gap_with_spin_orbit_eV": 0.2, "least_direct_gap_with_spin_orbit_eV": 0.43, "dimensions_of_bonding": 3, "is_polar": false, "nearest_neighbours_Å": {"Np–O": 2.07, "Y–O": 2.24, "La–O": 2.37}, "neighbours": {"La": "8 O (2 at 2.37, 2 at 2.47 and 4 at 2.52 Å) [LaO₈ cube]", "Y": "8 O (2 at 2.24, 4 at 2.42 and 2 at 2.44 Å) [YO₈ cube]", "Np": "8 O (4 at 2.07, 2 at 2.09 and 2 at 2.52 Å) [distorted NpO₈ cube]", "O1": "2 Y at 2.24 Å and 2 La at 2.37 and 2.47 Å", "O2": "2 Np at 2.09 and 2.52 Å and 2 Y at 2.42 Å", "O3": "1 Np at 2.07 Å, 2 Y at 2.42 and 2.44 Å and 1 La at 2.52 Å"}, "shortest_distances_of_other_pairs_Å": {"Y–Y": 3.68, "La–Y": 3.72, "La–Np": 3.75, "Y–Np": 3.75, "La–La": 3.93, "Np–Np": 3.93}, "lowest_mixture_of_other_formulas": [{"formula": "Y6NpO12", "space_group": "R-3", "share_of_atoms": 0.528, "formation_energy_eV_per_atom": -3.783, "structure_is_by_analogy": true}, {"formula": "La2NpO6", "space_group": "Cc", "share_of_atoms": 0.25, "formation_energy_eV_per_atom": -3.532, "structure_is_by_analogy": true}, {"formula": "La2Np2O9", "space_group": "P-1", "share_of_atoms": 0.181, "formation_energy_eV_per_atom": -3.366, "structure_is_by_analogy": true}, {"formula": "O2", "space_group": "C2/m", "share_of_atoms": 0.042, "formation_energy_eV_per_atom": -0.028, "structure_is_from": "the Materials Project"}], "energy_above_that_mixture_meV_per_atom": 64}, "notes_on_the_results": {"notes": ["With a gap as narrow as this crystal's, r²SCAN can put the wrong valley lowest, as it does in Ge.", "Through its 8 O, La shares edges with 2 La, 8 Y and 2 Np. Through its 8 O, Y shares edges with 4 La, 4 Y and 4 Np. Through its 8 O, Np shares edges with 2 La, 8 Y and 2 Np.", "The formation energy is relative to double hcp La, hcp Y (ferromagnetic in r²SCAN, unlike the real metal; the moments lower that metal by about 40 meV per Y atom), α-Np and O₂ molecules.", "No lower state came from starting with parallel or opposed spins.", "The band gap is indirect, from a point near k = (0.19, 0.5, −0.01) to the zone-boundary point k = (0.5, 0.5, 0). The least direct gap lies at a point near k = (0.42, 0.43, −0.02). Here k is in the reciprocal axes of the conventional cell."]}, "run_times": {"relaxation_and_ground_state": ["The learned potential PET-OMat, first guess at the structure, which DFT may not use (12 atoms): 11 s on 4 vCPUs (AMD EPYC).", "r²SCAN single point, 12 runs (12 atoms): from 17 s (84 k-points, light settings) to 68 s (84 k-points, spin-polarised, light settings) on 4 vCPUs (Intel Xeon), summing to 6.4 min.", "r²SCAN single point, 15 runs (spin-polarised): from 20 s to 1.8 min (both of those: 24 atoms, 40 k-points, light settings) on 16 vCPUs, summing to 14 min.", "r²SCAN relaxation (12 atoms, 120 k-points, 9 steps): 46 s on 16 vCPUs (Intel Xeon).", "r²SCAN single point with band energies (12 atoms, 144 k-points, bands at 249 k-points): 17 s on 16 vCPUs (Intel Xeon).", "r²SCAN single point with band energies, 2 runs (12 atoms, 144 k-points): 29 s (bands at 44 k-points) and 31 s (bands at 10 k-points) on 4 vCPUs (Intel Xeon).", "r²SCAN+SOC single point with band energies, 2 runs (12 atoms, 84 k-points): 34 s (bands at 15 k-points) and 5.0 min (with a search for the band edges over many further k-points) on 16 vCPUs (Intel Xeon).", "Together these used 5.9 vCPU-hours."]}}